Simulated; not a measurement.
{"formula": "MnRh5B2", "space_group": "Immm", "property": "altermagnetism and spin splitting", "method": {"name": "r²SCAN", "program": "dft", "known_error": "Its classing of a given order agreed with a second analysis for all 137 antiferromagnets in our tests, so it is as sure as the calculated order and structure."}, "notes": ["In the calculated order, spins are opposed in half of the Mn–Mn pairs at 2.84 Å. The real crystal's pattern can be another.", "The remaining notes are on the crystal's structure and ground state.", "r²SCAN can give a metal moments that are too large, or that the real one lacks, and can choose the wrong order."], "caution": "The crystal's structure or ground state is in some doubt; see the notes after the results.", "values": {"is_altermagnet": false, "largest_spin_moment_within_a_sphere_μB": 4.06}, "structure": {"cell": {"a": 2.843, "b": 5.54, "c": 12.459}, "sites": [["Mn", "2a", 0, 0, 0], ["Rh", "2d", 0.5, 0, 0.5], ["Rh", "8l", 0, 0.2473, 0.3462], ["B", "4j", 0.5, 0, 0.2842]], "relaxed_in": "r²SCAN", "starting_structure": "a calculated one from the Alexandria database"}, "ground_state": {"method": "r²SCAN", "program": "dft", "energy_above_hull_meV_per_atom": 28, "magnetic_order": "antiferromagnetic"}, "notes_on_the_results": {"notes": ["It isn't an altermagnet, since a translation takes one spin's atoms to the other's, which makes the two spins' bands the same at every k-point. None of the orders that were searched is one.", "The remaining notes are on the crystal's structure and ground state.", "In its magnetic order, a distortion shifts atoms by up to 0.02 Å, which is averaged out in the structure that is given."]}}